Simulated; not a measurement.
{"formula": "NaTlAl2Cl8", "space_group": "R-3", "property": "band gap under pressure", "method": {"name": "r²SCAN+rVV10, from cells of slightly less and more volume with the shape and atoms relaxed, at 0 K", "program": "dft", "known_error": "In our tests of r²SCAN on nine mostly stiff crystals without moments, the gap's dE/d ln V was on average 1.0 eV from the measured one and its dE/dP 7 meV per GPa, though a soft crystal's error per GPa can be many times that."}, "notes": ["The slopes leave out spin–orbit coupling, which can change them.", "The remaining notes are on the crystal's structure and ground state.", "Without spin–orbit coupling, the gap in r²SCAN+rVV10 of a halide of Tl or Pb is typically about 10% too narrow.", "With spin–orbit coupling a gap in r²SCAN+rVV10 is usually too narrow, so it needn't be nearer the real one than the gap without."], "structure": {"cell": {"a": 6.322, "c": 26.909}, "sites": [["Na", "3a", 0, 0, 0], ["Tl", "3b", 0, 0, 0.5], ["Al", "6c", 0, 0, 0.2474], ["Cl", "6c", 0, 0, 0.1679], ["Cl", "18f", -0.0004, 0.3571, 0.9391]], "relaxed_in": "r²SCAN+rVV10", "starting_structure": "a calculated one from the Alexandria database"}, "values": {"gap_slope_with_pressure_meV_per_GPa": 91.1, "gap_slope_with_log_volume_eV": -1.63, "least_direct_gap_slope_with_log_volume_eV": -1.58, "hydrostatic_bulk_modulus_GPa": 17.9}, "ground_state": {"method": "r²SCAN+rVV10", "program": "dft", "energy_above_hull_meV_per_atom": 0, "band_gap_eV": 5.8, "band_gap_with_spin_orbit_eV": 5.15, "magnetic_order": "none"}, "notes_on_the_results": {"notes": ["With 2% less and more volume (steps of 0.02 in ln V), and the shape and atoms relaxed, the pressure changes by +0.38 and −0.33 GPa, which is a bulk modulus of 17.9 GPa. Each 1% of volume changes a by 0.28% and c by 0.44%.", "The r²SCAN+rVV10 gap changes by +31 meV when squeezed and by −34 meV when stretched, so dE/d ln V is −1.63 eV and dE/dP is 91.1 meV per GPa.", "The least direct gap changes by +30 meV when squeezed and by −33 meV when stretched, so its dE/d ln V is −1.58 eV and its dE/dP is 88.5 meV per GPa."]}, "run_times": {"this_property": ["r²SCAN+rVV10 relaxation in a fixed cell, 5 runs (12 atoms, 196 k-points): from 4 s (1 step) to 9 s (5 steps) on 16 vCPUs (AMD EPYC), summing to 34 s.", "r²SCAN+rVV10 single point with band energies, 3 runs (12 atoms, 32 k-points, bands at 39 k-points): 4 to 5 s each on 16 vCPUs (AMD EPYC), summing to 14 s.", "Together these used 13 vCPU-minutes."]}}